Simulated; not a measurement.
{"formula": "BaAgAsS3", "space_group": "C2/m", "property": "surface energy and band edges", "of": {"face": "(1 1 -1)", "termination": "half a plane of S, with As at 0.53 Å beneath it as cut"}, "method": {"name": "r²SCAN+rVV10 on a slab, with HSE06 for the band edges that are marked so", "program": "dft", "known_error": "In our tests on ten faces, ionisation energies were on average 0.4 eV off in HSE06 and 0.8 in r²SCAN, and up to 1.1 and 1.7 too low (MgO), and seven faces' affinities 0.3 and 0.4 eV off on average, and up to 0.9 and 1.2; the surface energy is untested."}, "notes": ["The cut leaves half of one plane on each side, and a face that ends in a whole plane can have very different values.", "The cut breaks 7.1 Ba–S (3.25 to 3.48 Å) and 3.6 Ag–S (2.77 Å) bonds per nm², besides 1.8 Ag–Ag (2.91 Å) contacts, for the two new faces together.", "The slab is bare and stoichiometric. A learned potential (PET-OMat) chose its cut and starting positions, from which r²SCAN+rVV10 relaxed it, with its middle held. A reconstruction may have been missed.", "The remaining notes are on the crystal's structure and ground state.", "r²SCAN+rVV10 puts Cu's and Ag's filled d levels too high, so such a compound's gap is typically 0.6 to 1.1 eV too narrow, and can close."], "caution": "Some of these results are doubtful; see the notes after them.", "structure": {"cell": {"a": 10.312, "b": 7.366, "c": 8.525, "beta": 112.69}, "sites": [["Ag", "4g", 0, 0.1975, 0], ["Ba", "4i", 0.2067, 0, 0.6695], ["As", "4i", 0.404, 0, 0.3109], ["S", "4i", 0.242, 0, 0.0547], ["S", "8j", 0.0412, 0.2549, 0.303]], "relaxed_in": "r²SCAN+rVV10", "starting_structure": "a calculated one from the Alexandria database", "slab": {"atoms": 36, "thickness_A": 16.0, "surface_cell": {"a": 6.34, "b": 8.88, "gamma": 86.0}}}, "values": {"surface_energy_J_per_m2": 0.4, "ionisation_energy_eV": 5.9, "electron_affinity_eV": 4.53, "ionisation_energy_hse06_eV": 6.26, "electron_affinity_hse06_eV": 4.28, "gap_at_face_eV": 1.37, "tensile_surface_stress_averaged_over_directions_N_per_m": 0.2, "outer_atoms_move_out_from_slab_middle_A": {"S": -0.16}}, "ground_state": {"method": "r²SCAN+rVV10", "program": "dft", "energy_above_hull_meV_per_atom": 61, "magnetic_order": "none"}, "notes_on_the_results": {"notes": ["Relaxed in a learned potential, the crystal itself gains a little by distorting, which may have lowered this surface energy by up to 0.02 J/m².", "Another cut of this face gives 0.45 J/m²."]}, "run_times": {"this_property": ["The learned potential PET-OMat, first guess at the structure, which DFT may not use (12 atoms): 15 s on 4 vCPUs (AMD EPYC).", "The learned potential PET-OMat, screening and relaxations of candidate slabs, 3 runs (at most 128 atoms): from 53 s (1 face) to 6.6 min (13 faces) on 16 vCPUs (AMD EPYC), summing to 9.3 min.", "r²SCAN+rVV10 relaxation in a fixed cell, 8 runs (cell with vacuum): from 10 s (24 atoms, 9 k-points, 6 steps) to 60 s (36 atoms, 6 k-points, 7 steps) on 16 vCPUs, summing to 3.7 min.", "r²SCAN+rVV10 single point, 8 runs (cell with vacuum): from 14 s (24 atoms, 16 k-points) to 32 s (36 atoms, 12 k-points) on 16 vCPUs (Intel Xeon), summing to 3.2 min.", "r²SCAN+rVV10 single point, 7 runs: from 19 s (12 atoms, 4×4×4 k-mesh) to 35 s (24 atoms, 4 k-points, cell with vacuum) on 4 vCPUs (Intel Xeon), summing to 3.2 min.", "r²SCAN+rVV10 single point with band energies, 4 runs (36 atoms, cell with vacuum): from 34 s (16 k-points, bands at 13 k-points) to 69 s (12 k-points, bands at 20 k-points) on 16 vCPUs (Intel Xeon), summing to 3.6 min.", "r²SCAN+rVV10 single point with band energies, 2 runs (12 atoms, bands at 1 k-point): 15 s (30 k-points) and 26 s (75 k-points) on 4 vCPUs (Intel Xeon).", "HSE06 single point with band energies (12 atoms, 75 k-points, bands at 5 k-points): 45 s on 16 vCPUs (Intel Xeon).", "HSE06 single point, 4 runs (24 atoms, 4 k-points, cell with vacuum): 26 to 63 s each on 16 vCPUs (Intel Xeon), summing to 2.8 min.", "Together these used 6.5 vCPU-hours.", "These runs were for 4 cuts of its faces together."]}}